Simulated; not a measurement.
{"formula": "Sr2Sb2O7", "space_group": "Imma", "property": "phonon spectrum", "method": {"name": "harmonic phonons by finite displacements in r²SCAN", "program": "The DFT code for the forces and phonopy 4.13 for the interpolation, with our own scripts for the force constants and sums", "known_error": "In our tests of r²SCAN on insulators without moments, the highest optical frequency at Γ, without any longitudinal shift, was typically 1.3% from the measured one (91 crystals) and the entropy at 298 K 1.2% (62), with nine in ten within about 6 and 4%, but one soft polar mode was 30% too low."}, "notes": ["The force constants are from frozen waves at 5 distinct wavevectors, on a superlattice that is at least 14 Å across.", "The LO–TO splitting is from Born charges and ε∞ found by perturbation theory with r²SCAN.", "The sums over the modes are given whether or not the crystal survives to each temperature, and leave out anharmonicity and thermal expansion.", "An instability between the calculated wavevectors could be missed, as could a weak one to a uniform strain.", "The Debye temperature is that of a Debye spectrum with the same mean frequency, and can lie far from the usual one, which rests on the sound waves.", "The dispersion's lines are in the reciprocal axes of the conventional cell, and run from Γ up to the wave that doubles the primitive cell. A point with * is interpolated, which is least sure for the lowest branches, and can make a real mode imaginary. At ζ = 0 the longitudinal modes have their shift for that direction.", "Wavevectors q are in the reciprocal axes of the conventional cell. After ≡ comes the shortest equivalent one.", "The values leave out spin–orbit coupling.", "The remaining notes are on the crystal's structure and ground state.", "The gap in r²SCAN is typically 20 to 30% too narrow, by our tests."], "structure": {"cell": {"a": 7.483, "b": 10.4, "c": 7.713}, "sites": [["Sr", "4a", 0, 0, 0], ["Sr", "4c", 0.25, 0.25, 0.25], ["Sb", "4b", 0, 0, 0.5], ["Sb", "4d", 0.25, 0.25, 0.75], ["O", "4e", 0, 0.25, 0.8467], ["O", "8h", 0, 0.0913, 0.2819], ["O", "16j", 0.203, 0.1188, 0.5695]], "relaxed_in": "r²SCAN", "starting_structure": "a calculated one from the Materials Project"}, "values": {"has_imaginary_modes": false, "highest_frequency_cm-1": 787, "optical_frequencies_at_gamma_cm-1": [60, 64, 89, 102, 113, 114, 116, 119, 134, 137, 148, 161, 165, 167, 168, 185, 197, 207, 222, 223, 226, 229, 235, 284, 287, 288, 292, 294, 301, 326, 327, 330, 344, 347, 348, 356, 376, 379, 384, 386, 410, 410, 416, 442, 442, 455, 456, 463, 464, 556, 567, 587, 622, 637, 647, 649, 661, 676, 687, 724, 753, 770, 776], "frequencies_at_zone_boundary_cm-1": {"q = (1/2, 0, 1/2)": [66, 73, 76, 94, 97, 105, 107, 111, 132, 133, 140, 141, 153, 161, 163, 166, 177, 181, 190, 192, 198, 206, 213, 226, 229, 241, 263, 274, 276, 278, 306, 312, 312, 327, 338, 343, 345, 356, 368, 372, 379, 388, 396, 404, 419, 420, 420, 439, 463, 465, 466, 498, 564, 590, 591, 603, 604, 649, 668, 686, 698, 704, 736, 759, 779, 783], "q = (1/2, 1/2, 0)": [66, 66, 83, 83, 91, 91, 114, 114, 135, 135, 144, 144, 153, 153, 165, 165, 168, 168, 192, 192, 199, 199, 226, 226, 233, 233, 256, 256, 289, 289, 314, 314, 327, 327, 336, 336, 344, 344, 373, 373, 386, 386, 400, 400, 416, 416, 445, 445, 451, 451, 490, 490, 589, 589, 598, 598, 635, 635, 664, 664, 692, 692, 752, 752, 780, 780], "q = (0, 0, 1) ≡ (0, 1, 0)": [69, 78, 86, 95, 96, 105, 113, 114, 127, 128, 142, 143, 148, 152, 169, 176, 177, 185, 189, 194, 206, 209, 214, 236, 239, 240, 242, 254, 268, 278, 303, 307, 313, 326, 349, 354, 360, 365, 372, 375, 392, 393, 398, 401, 412, 414, 416, 416, 445, 460, 472, 496, 583, 600, 604, 610, 623, 628, 653, 661, 676, 700, 759, 772, 775, 783], "q = (0, 1/2, 1/2)": [69, 71, 74, 81, 91, 96, 109, 111, 119, 123, 125, 140, 146, 153, 157, 179, 184, 185, 188, 206, 207, 208, 208, 212, 235, 242, 261, 266, 275, 301, 309, 314, 315, 331, 337, 339, 354, 364, 366, 375, 386, 389, 394, 403, 406, 415, 415, 442, 457, 467, 467, 496, 558, 570, 594, 608, 633, 647, 662, 678, 702, 717, 722, 770, 776, 782]}, "dispersion_cm-1": {"(ζ, 0, 0)": {"ζ = 0": [0, 0, 0, 60, 64, 89, 102, 113, 114, 116, 119, 134, 137, 149, 161, 165, 167, 168, 185, 197, 207, 223, 226, 229, 229, 235, 284, 287, 288, 294, 301, 326, 327, 330, 337, 344, 347, 348, 356, 376, 379, 384, 386, 411, 416, 442, 443, 455, 456, 463, 464, 521, 556, 567, 587, 622, 647, 649, 661, 676, 687, 707, 739, 753, 770, 776], "ζ = 1/2*": [60, 73, 76, 82, 92, 105, 110, 114, 126, 136, 138, 138, 146, 155, 166, 169, 173, 181, 187, 195, 196, 210, 214, 217, 224, 253, 258, 264, 286, 286, 303, 308, 326, 331, 334, 339, 353, 354, 367, 370, 382, 386, 393, 409, 412, 420, 438, 447, 450, 460, 468, 512, 575, 588, 593, 620, 624, 659, 664, 672, 673, 674, 756, 759, 770, 786], "ζ = 1": [69, 78, 86, 95, 96, 105, 113, 114, 127, 128, 142, 143, 148, 152, 169, 176, 177, 185, 189, 194, 206, 209, 214, 236, 239, 240, 242, 254, 268, 278, 303, 307, 313, 326, 349, 354, 360, 365, 372, 375, 392, 393, 398, 401, 412, 414, 416, 416, 445, 460, 472, 496, 583, 600, 604, 610, 623, 628, 653, 661, 676, 700, 759, 772, 775, 783]}, "(0, ζ, 0)": {"ζ = 0": [0, 0, 0, 60, 64, 92, 102, 113, 114, 117, 119, 137, 139, 148, 161, 165, 167, 168, 185, 197, 209, 222, 226, 229, 235, 256, 287, 288, 290, 292, 294, 301, 326, 327, 330, 344, 347, 356, 376, 379, 382, 386, 407, 410, 416, 442, 443, 451, 455, 456, 463, 464, 556, 567, 587, 634, 637, 647, 649, 676, 687, 724, 753, 753, 770, 776], "ζ = 1/2*": [53, 64, 67, 78, 97, 101, 108, 109, 111, 124, 125, 137, 145, 146, 154, 165, 170, 185, 192, 205, 212, 213, 214, 232, 237, 244, 258, 264, 282, 286, 314, 319, 319, 322, 330, 344, 353, 365, 366, 377, 388, 393, 404, 405, 410, 430, 432, 432, 445, 460, 467, 485, 573, 585, 588, 615, 638, 643, 665, 665, 667, 714, 757, 765, 774, 777], "ζ = 1": [69, 78, 86, 95, 96, 105, 113, 114, 127, 128, 142, 143, 148, 152, 169, 176, 177, 185, 189, 194, 206, 209, 214, 236, 239, 240, 242, 254, 268, 278, 303, 307, 313, 326, 349, 354, 360, 365, 372, 375, 392, 393, 398, 401, 412, 414, 416, 416, 445, 460, 472, 496, 583, 600, 604, 610, 623, 628, 653, 661, 676, 700, 759, 772, 775, 783]}, "(0, 0, ζ)": {"ζ = 0": [0, 0, 0, 64, 67, 89, 102, 114, 116, 119, 119, 134, 148, 149, 164, 165, 167, 168, 185, 207, 217, 222, 223, 226, 232, 235, 284, 287, 288, 292, 296, 301, 326, 327, 344, 347, 348, 350, 356, 376, 384, 386, 389, 410, 411, 416, 442, 444, 455, 463, 464, 501, 556, 567, 587, 622, 637, 649, 661, 675, 687, 724, 752, 753, 770, 776], "ζ = 1/2*": [69, 71, 76, 78, 91, 109, 110, 114, 118, 120, 123, 142, 147, 147, 161, 166, 175, 177, 186, 215, 215, 216, 217, 221, 225, 236, 268, 272, 279, 284, 302, 318, 321, 321, 333, 344, 358, 359, 367, 372, 387, 392, 393, 395, 408, 416, 419, 439, 456, 466, 468, 499, 567, 567, 591, 614, 615, 632, 676, 678, 702, 712, 743, 763, 776, 780], "ζ = 1": [69, 78, 86, 95, 96, 105, 113, 114, 127, 128, 142, 143, 148, 152, 169, 176, 177, 185, 189, 194, 206, 209, 214, 236, 239, 240, 242, 254, 268, 278, 303, 307, 313, 326, 349, 354, 360, 365, 372, 375, 392, 393, 398, 401, 412, 414, 416, 416, 445, 460, 472, 496, 583, 600, 604, 610, 623, 628, 653, 661, 676, 700, 759, 772, 775, 783]}}, "density_of_states": {"bin_width_cm-1": 40, "percent_of_modes": [0, 4, 9, 9, 8, 8, 5, 6, 8, 8, 7, 5, 2, 0, 5, 3, 4, 3, 2, 4]}, "mean_frequency_cm-1": 348, "mean_frequency_by_element_cm-1": {"Sr": 140, "Sb": 241, "O": 439}, "debye_temperature_of_the_mean_frequency_K": 668, "widest_gap_cm-1": 35, "branch_groups": [{"branches": 52, "range_cm-1": [0, 521], "kinetic_energy_percent": {"O": 55, "Sr": 23, "Sb": 22}}, {"branches": 14, "range_cm-1": [556, 787], "kinetic_energy_percent": {"O": 96}}], "zero_point_energy_meV_per_atom": 64.8, "vibrational_free_energy_meV_per_atom": {"50 K": 65, "100 K": 63, "200 K": 53, "298 K": 36, "600 K": -53, "1000 K": -227}, "vibrational_entropy_J_per_K_mol_atoms": {"50 K": 1.4, "100 K": 5.1, "200 K": 13.3, "298 K": 20.3, "600 K": 35.4, "1000 K": 47.5}, "isochoric_heat_capacity_J_per_K_mol_atoms": {"50 K": 3.1, "100 K": 8.3, "200 K": 15.5, "298 K": 19.3, "600 K": 23.2, "1000 K": 24.3}, "isochoric_specific_heat_at_298_K_J_per_g_K": 0.399, "mean_on_site_force_constant_N_per_m": {"Sr": 126, "Sb": 562, "O": 214}, "rms_displacement_along_one_axis_at_298_K_Å": {"Sr": 0.087, "Sb": 0.052, "O": 0.08}, "rms_displacement_along_one_axis_at_0_K_Å": {"Sr": 0.041, "Sb": 0.028, "O": 0.055}, "rms_displacement_by_axis_at_298_K_Å": {"Sr": {"a": 0.072, "b": 0.084, "c": 0.102}, "Sb": {"a": 0.051, "b": 0.052, "c": 0.053}, "O": {"a": 0.075, "b": 0.083, "c": 0.08}}}, "ground_state": {"method": "r²SCAN", "program": "dft", "energy_above_hull_meV_per_atom": 0, "magnetic_order": "none"}, "notes_on_the_results": {"notes": ["The optical frequencies at Γ are without the shift of the longitudinal modes, which takes none above the highest.", "The zone's boundary is listed only where a wave doubles the cell. The softest mode there has 98% of its kinetic energy on Sr. Sr moves furthest."]}, "run_times": {"this_property": ["r²SCAN single point (22 atoms, 128 k-points): 32 s on 4 vCPUs (AMD EPYC).", "r²SCAN single point, 92 runs: from 18 s (22 atoms, 128 k-points) to 93 s (44 atoms, 64 k-points) on 16 vCPUs (AMD EPYC), summing to 69 min.", "r²SCAN DFPT permittivity and Born charges with their ground state (22 atoms, 4×4×4 k-mesh, further k-points of its own for the field's response): 35 s on 16 vCPUs (AMD EPYC).", "phonopy, phonon spectrum and thermal properties from given force constants (22 atoms): 39 s on 4 vCPUs (Intel Xeon).", "phonopy, phonon density of states from given force constants (22 atoms): 17 s on 4 vCPUs (Intel Xeon).", "phonopy, phonon dispersion from given force constants (22 atoms): 2 s on 4 vCPUs (Intel Xeon).", "Together these used 19 vCPU-hours."]}}